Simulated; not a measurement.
{"series": "Permittivity and gap: anatase TiO₂ with 2 In for Ti and 1 M for Ti in 16 formula units, in the lowest arrangement found, stress-free", "what_changes": "M", "about": "These values are gathered from the members' own records, and the series may have further members that aren't given here. A pair of members is compared in the methods that have both. The methods disagree on it if two put it in opposite orders, each by more than any stated margin, and it's otherwise too close to tell if one is within that margin. Signs are counted likewise. A percentage is null where the mean size is within the margin. Agreement between methods doesn't show that they're right.", "quantities": [{"quantity": "1000 over the mean static permittivity", "methods_and_checks": ["DFT in VASP at 0 K, in small ordered cells, from structures that the learned potential PET-MAD proposed. Each functional has its own relaxations. A ferroelectric cell's permittivity is that of one frozen domain. So a dopant or strain that makes it more polar can lower it here, and yet raise it at room temperature, by bringing the Curie point nearer. No such permittivity has a check against measurements. Of the checks against measurements that bear on such cells, r²SCAN+rVV10 passed 1 and missed 3, as the members' records say. It missed the check of changes with doping and alloying. A doped cell is one arrangement in one shape of cell, either of which can decide the sign of a change."]}, {"quantity": "the permittivity between fields of ±1 MV/cm along the most polarisable axis", "methods_and_checks": ["DFT in VASP at 0 K, in small ordered cells, from structures that the learned potential PET-MAD proposed. Each functional has its own relaxations. Of the checks against measurements that bear on such cells, r²SCAN+rVV10 passed none and missed 1, as the members' records say. A doped cell is one arrangement in one shape of cell, either of which can decide the sign of a change."], "agreement": {"margin": 2.1, "all methods": {"on_each_pair's_order": {"agree": 0, "disagree": 0, "too_close_to_tell": 1}}, "PBEsol against r²SCAN+rVV10": {"on_each_pair's_order": {"agree": 0, "disagree": 0, "too_close_to_tell": 1}, "mean_difference": 6.1, "mean_absolute_difference_as_percent_of_the_mean_size": 7.9}}}, {"quantity": "the gap, in eV", "methods_and_checks": ["DFT in VASP at 0 K, in small ordered cells, from structures that the learned potential PET-MAD proposed. Each functional has its own relaxations, but for the hybrids and any G₀W₀, which are on the r²SCAN+rVV10 structures. Of the checks against measurements that bear on such cells, HSE06 passed 1 and missed none, as the members' records say. A doped cell is one arrangement in one shape of cell, either of which can decide the sign of a change."], "agreement": {"margin": 0.02, "all methods": {"on_each_pair's_order": {"agree": 0, "disagree": 0, "too_close_to_tell": 1}}, "PBEsol against r²SCAN+rVV10": {"on_each_pair's_order": {"agree": 0, "disagree": 0, "too_close_to_tell": 1}, "mean_difference": -0.38, "mean_absolute_difference_as_percent_of_the_mean_size": 15.1}, "HSE06 against r²SCAN+rVV10": {"on_each_pair's_order": {"agree": 0, "disagree": 0, "too_close_to_tell": 1}, "mean_difference": 1.15, "mean_absolute_difference_as_percent_of_the_mean_size": 45.8}, "dielectric-dependent hybrid against r²SCAN+rVV10": {"on_each_pair's_order": {"agree": 0, "disagree": 0, "too_close_to_tell": 1}, "mean_difference": 1.06, "mean_absolute_difference_as_percent_of_the_mean_size": 42.2}}}]}